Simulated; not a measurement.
{"formula": "TlBiCdSe3", "space_group": "P2_1/m", "property": "orbital make-up of the electronic states", "method": {"name": "r²SCAN+rVV10, with Löwdin's projections of the states", "program": "our DFT code", "known_error": "In our tests on 61 crystals, our DFT code and VASP agreed within 0.05 eV on a centre and 1 point on a share nine times in ten, but another choice of orbitals often changes a share by 10 to 60% of itself, and typically moves a centre by 0.1 eV, or by 0.3 for an early metal's d and 0.7 for a metal's p."}, "notes": ["Our DFT code projects the states on free atoms' orbitals, made orthogonal by Löwdin's method, and our own script averages over energy, so counts and shares are approximate.", "A shell's centre is the mean energy of the middle 80% of its filled states, over all its element's atoms, and its marks are the means around their 10% and 90% points. Its count includes its share of the bonds, so a formally empty shell has one too.", "In our tests against measurement (in arXiv:1505.05245 and arXiv:2007.11150), r²SCAN put the d states of Zn and Cd 1.6 to 3.2 eV too high.", "Energies are from the valence-band top, and states are counted down to −17 eV. A shell may have gaps between its marks, so its centre is a mean and needn't be a level. Weight in a distant band can pull a mark far out, and the centre too.", "The shares of the highest filled and the lowest empty state are means over any states that are degenerate with them. Those within 0.3 eV can differ, since a flatter band nearby can outweigh that state.", "The rest of the states lies in shells that aren't named, such as most elements' outer s, or in no orbital, as between the atoms. Most metals' empty p shells aren't projected on, so their neighbours' counts and shares take in part of that weight.", "These states are calculated without spin–orbit coupling, which would split Bi 6p, Se 4p and Tl 6p.", "The remaining notes are on the crystal's structure and ground state.", "Without spin–orbit coupling, the gap in r²SCAN+rVV10 of a compound of Pb, Bi or Po can be far wider than the real one, as it is in PbTe and Bi₂Te₃.", "With spin–orbit coupling a gap in r²SCAN+rVV10 is usually too narrow, so it needn't be nearer the real one than the gap without."], "values": {"filled_shells": {"Tl 6s": {"electrons_per_atom": 1.9, "centre_eV": -4.33, "lower_mark_eV": -5.5, "upper_mark_eV": -0.8}, "Tl 6p": {"electrons_per_atom": 1.0, "centre_eV": null, "lower_mark_eV": null, "upper_mark_eV": -0.9}, "Bi 6s": {"electrons_per_atom": 2.0, "centre_eV": -10.08, "lower_mark_eV": -13.4, "upper_mark_eV": -3.6}, "Bi 6p": {"electrons_per_atom": 2.3, "centre_eV": null, "lower_mark_eV": null, "upper_mark_eV": -1.7}, "Cd 4d": {"electrons_per_atom": 10.0, "centre_eV": -8.16, "lower_mark_eV": -8.4, "upper_mark_eV": -7.9}, "Se 4p": {"electrons_per_atom": 4.7, "centre_eV": -1.92, "lower_mark_eV": -4.7, "upper_mark_eV": -0.5}}, "shares_within_0.3_eV_of_the_valence_band_top_percent": {"Se 4p": 76, "Tl 6s": 10, "Bi 6s": 7, "Tl 6p": 2, "Bi 6p": 2, "Cd 4d": 1, "the rest": 3}, "shares_within_0.3_eV_of_the_conduction_band_bottom_percent": {"Bi 6p": 47, "Tl 6p": 20, "Se 4p": 14, "Tl 6s": 1, "the rest": 18}, "shares_of_the_highest_filled_state_percent": {"Se 4p": 70, "Tl 6s": 17, "Bi 6s": 7, "Tl 6p": 1, "the rest": 4}, "shares_of_the_lowest_empty_state_percent": {"Bi 6p": 47, "Tl 6p": 24, "Se 4p": 10, "the rest": 18}}, "structure": {"cell": {"a": 8.714, "b": 4.301, "c": 9.738, "beta": 102.73}, "sites": [["Tl", "2e", 0.2006, 0.25, 0.2368], ["Bi", "2e", 0.6712, 0.25, 0.1269], ["Cd", "2e", 0.0882, 0.25, 0.6107], ["Se", "2e", 0.1042, 0.25, 0.8851], ["Se", "2e", 0.5581, 0.25, 0.8382], ["Se", "2e", 0.7753, 0.25, 0.4729]], "relaxed_in": "r²SCAN+rVV10", "starting_structure": "a calculated one from the Alexandria database"}, "ground_state": {"method": "r²SCAN+rVV10", "program": "our DFT code", "energy_above_hull_meV_per_atom": 55, "magnetic_order": "none"}, "notes_on_the_results": {"notes": ["Part of Tl 6p lies far down, among the s bands, which pull its lower mark down to −12.7 eV, and can pull its centre too, which comes out at −4.18 eV, so neither is given as a value.", "Part of Bi 6p lies far down, among the s bands, which pull its lower mark down to −10.4 eV, and can pull its centre too, which comes out at −3.60 eV, so neither is given as a value."]}, "run_times": {"this_property": ["Our DFT code, r²SCAN+rVV10 single point with density of states (12 atoms, 54 k-points, 546-point k-mesh for the density of states): 43 s on 16 vCPUs (Intel Xeon)."]}}